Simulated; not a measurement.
{"formula": "Li2FeP2O7", "space_group": "C2/c", "property": "magnetic ground state among collinear orders", "method": {"name": "r²SCAN+U (U = 2.5 eV on Fe)", "program": "dft", "known_error": "On oxides and halides with a U in our tests, it told rightly whether a magnet has a net moment or is an antiferromagnet in 158 of 184, missed measured ordered moments by 0.3 μB on average, and gave an order to 10 of 11 that really have none. Its competing phases and elements may have used any of our builds. Put on one zero, their energies agreed within 0.13 meV per atom in nine of ten, but about one magnetic run in fifty ended in another state."}, "notes": ["The moments are spins alone, and a site's is that within a sphere whose radius is about 0.4 of its atom's shortest bond.", "A label such as O2 counts that element's sites, in the structure's order.", "In our tests on oxides, the gap in r²SCAN with a U missed measured ones by 0.5 eV on average, and was about as often too wide as too narrow."], "caution": "Some of these results are doubtful; see the notes after them.", "values": {"magnetic_order": "antiferromagnetic", "kind_of_order_is_decided_in_this_method": true, "net_moment_μB_per_formula_unit": 0.0, "site_moments_μB": {"Fe": [3.43, -3.43], "O2": [0.04, -0.04], "O3": [0.03, -0.03]}, "list_of_orders": [{"order": "spins opposed in all of the Fe–Fe pairs at 4.41 Å, all at 4.98 Å and half at 7.47 Å", "energy_meV_per_magnetic_atom": -2.5}, {"order": "spins opposed in all of the Fe–Fe pairs at 4.41 Å, none at 4.98 Å and none at 7.47 Å", "energy_meV_per_magnetic_atom": -2.5}, {"order": "the ground state's order (spins opposed in all of the Fe–Fe pairs at 4.41 Å, none at 4.98 Å and all at 7.47 Å)", "energy_meV_per_magnetic_atom": -2.5}, {"order": "spins opposed in half of the Fe–Fe pairs at 4.41 Å, all at 4.98 Å and half at 7.47 Å", "energy_meV_per_magnetic_atom": -1.3}, {"order": "parallel spins", "energy_meV_per_magnetic_atom": 0}]}, "structure": {"cell": {"a": 15.365, "b": 4.978, "c": 8.818, "beta": 115.25}, "sites": [["Li", "8f", 0.1902, 0.145, 0.052], ["Fe", "4a", 0, 0, 0], ["P", "8f", 0.1032, 0.3653, 0.3155], ["O", "4e", 0, 0.5179, 0.25], ["O", "8f", 0.1016, 0.1522, 0.4393], ["O", "8f", 0.1059, 0.233, 0.1608], ["O", "8f", 0.1783, 0.4228, 0.8912]], "relaxed_in": "r²SCAN+U (U = 2.5 eV on Fe)", "starting_structure": "a calculated one from the Materials Project"}, "ground_state": {"method": "r²SCAN+U", "program": "dft", "energy_above_hull_meV_per_atom": 21}, "notes_on_the_results": {"notes": ["By their coarse meshes of k-points, the list's energies can be several meV off.", "Another structure of this formula, one from the Materials Project in space group P2_1/c, lies 21 meV per atom below the crystal.", "Spins are opposed in all of the Fe–Fe pairs at 4.41 Å and in none at 4.98 Å. The spins form alternating (001) layers, 4.0 Å apart.", "This is the lowest state found from nine collinear starts. The list's distances and energies, per Fe, are from rougher runs with fewer k-points, on the structure relaxed from parallel spins. With the full k-points, and relaxed only where that promised a gain, this state lies 2.5 meV per Fe below parallel spins. Relaxing this order promised next to no gain, so its structure is the one to which the parallel start relaxed. The order that is lowest in the list has no final run to set against this one, so the pattern of the opposed spins is in doubt. The list leaves out further states, from −1.2 up.", "The electrons with a U may settle in several states, and this is the lowest that a search found in this cell."]}}